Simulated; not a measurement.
{"formula": "BaInSn3", "space_group": "Cmcm", "property": "Bader charges", "method": {"name": "r²SCAN, with Bader's analysis of the density", "program": "our DFT code", "known_error": "In our tests on over 100 crystals, our DFT code's and VASP's mean charges of an element differed by 0.01 e in the median, and by about 0.3 e at most, in perchlorates, where our DFT code's match a calculation with all the electrons."}, "notes": ["Sites are numbered by element in the order of the structure's list, and are given only where an element's atoms differ by 0.05 e or more.", "A Bader charge is not an oxidation state: in a salt it's usually smaller, and in an alloy it also counts how the atoms share the space.", "Our own script averages the atoms' charges, and gives any maximum of the density on a bond between two like atoms of a non-metal or metalloid to those atoms.", "Electrons between the atoms, as in an electride, count as an atom's unless the density has a maximum there.", "The values leave out spin–orbit coupling.", "The remaining notes are on the crystal's structure and ground state.", "r²SCAN puts grey tin, the reference for Sn, about 0.1 eV per atom too far below white tin, the metal (against the real difference in Mehl et al., arXiv:2010.07168). So a metal's formation energy can be about 0.1 eV too high for each Sn atom, as our fit to measured intermetallics also finds, with a wide scatter. That changes its energy above the hull only where elemental Sn is a competing phase."], "structure": {"cell": {"a": 7.854, "b": 10.696, "c": 7.618}, "sites": [["Ba", "4c", 0, 0.244, 0.25], ["In", "4c", 0, 0.6211, 0.25], ["Sn", "4c", 0, 0.8898, 0.25], ["Sn", "8e", 0.2585, 0, 0]], "relaxed_in": "r²SCAN", "starting_structure": "a calculated one from the Alexandria database"}, "values": {"mean_charges_e": {"Ba": 1.32, "In": -0.07, "Sn": -0.42}, "charges_of_unlike_sites_e": {"Sn1": -0.33, "Sn2": -0.46}, "mean_basin_volumes_Å3": {"Ba": 30.6, "In": 28.5, "Sn": 33.6}}, "ground_state": {"method": "r²SCAN", "program": "our DFT code", "energy_above_hull_meV_per_atom": 41, "magnetic_order": "none"}, "run_times": {"this_property": ["Our DFT code, r²SCAN single point with Bader charges (10 atoms, 288 k-points): 39 s on 4 vCPUs (AMD EPYC)."]}}